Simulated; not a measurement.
{"formula": "LiMg2RuH7", "space_group": "P6_3/mmc", "property": "point defect", "of": {"defect": "Li vacancy"}, "method": {"name": "r²SCAN supercell at one k-point, searched from several starting structures in PBEsol, corrected for its size, and set against HSE06's band edges", "program": "VASP 6.6.1, with our DFT code for the band edges and the permittivity, and pydefect 0.10.1 for the correction"}, "notes": ["Charges from +3 to −1 were calculated, in a supercell of 88 atoms whose images lie 9.4 Å apart. There, at one mean-value k-point, away from Γ, VASP relaxed 14 defect structures with PBEsol, and then, with r²SCAN, the best at each charge that the defect held. A relaxation stops, often at its first step in the second functional, once it is predicted to gain under 4 meV more in the first or 8 meV in the second, and that gain is counted. One that runs out of steps may have up to 50 meV left. The size correction (after Kumagai and Oba) uses a static permittivity of 6 to 22 by axis.", "The remaining notes are on the crystal's structure and ground state.", "The gap in r²SCAN is typically 20 to 30% too narrow, by our tests."], "caution": "Some of these results are doubtful; see the notes after them.", "structure": {"cell": {"a": 4.676, "c": 10.605}, "sites": [["Li", "2b", 0, 0, 0.25], ["Mg", "4f", "1/3", "2/3", 0.0755], ["Ru", "2a", 0, 0, 0], ["H", "2c", "1/3", "2/3", 0.25], ["H", "12k", 0.1658, 0.3316, 0.5951]], "relaxed_in": "r²SCAN", "starting_structure": "a measured one, of the deuterated compound, from the Crystallography Open Database"}, "values": {"host_band_gap_eV": 4.54, "stable_charges": [3, -1], "transition_levels": [{"charges": "+3/-1", "above_valence_band_eV": 1.91, "below_conduction_band_eV": 2.64}], "formation_energy_with_fermi_level_at_valence_band_top_eV": {"+3": -3.62, "+2": -1.36, "+1": 0.95, "0": 3.04, "-1": 4.0}, "formation_energy_with_fermi_level_in_mid_gap_eV": 1.73, "growth_for_these_energies": {"chemical_potentials_from_elements_at_0_K_eV": {"Li": -0.5}, "in_equilibrium_with": ["solid LiH from the Materials Project", "solid Mg₂RuH₄ from the Materials Project"]}}, "ground_state": {"method": "r²SCAN", "program": "our DFT code", "energy_above_hull_meV_per_atom": 0, "magnetic_order": "none"}, "notes_on_the_results": {"notes": ["Aligned by the mean electrostatic potential, HSE06's valence-band top lies 0.70 eV below r²SCAN's, and its conduction-band bottom 0.34 eV above r²SCAN's, whose gap is 3.51 eV with the supercell's settings. Unless it is said below, a deep level stays put while those edges move, so its depth changes by that edge's shift.", "The level (+3/−1) takes more than one electron at once (negative U), and there the charge +2 lies 0.35 eV higher, +1 lies 0.76 eV higher and 0 lies 0.95 eV higher.", "At a charge of −1, its 6 nearest H (at first 2.12 Å away) move by under 0.05 Å on average. At a charge of +3, one H atom nearby moves 2.6 Å, into the empty site, and then has 1 Ru at 1.65 Å and 3 H at 1.79 to 1.96 Å, while one other H atom moves 2.3 Å towards the site.", "At a charge of +1 it or the atoms near it can rearrange, but the best such structure that was found misses being stable by 0.76 eV where it comes nearest: one H atom nearby moves 2.2 Å, into the empty site, and then has 1 H at 1.05 Å.", "By these energies the crystal can't form from H₂ at 1000 K and 1 bar (−0.71 eV for H), so the growth that needs the least of that gas is taken, whether or not it is the best.", "With the Fermi level less than 1.21 eV above the valence-band top, or less than 0.54 eV below the conduction-band bottom, its energy is below zero, so it would form until it had pushed the Fermi level back.", "At a charge of +3 it has in effect become H on Li's site beside a vacancy of H. No barrier to that change was calculated, so a plain vacancy may persist, with other levels. Only the nearest neighbours are listed, so longer bonds may be left out. In such a compound of Ru, HSE06's gap may be too wide as well as too narrow, and the levels' depths err with it. The edges' error also passes into the formation energies of charged states, and of those with a shallow or localised carrier."], "on_the_method": {"known_error": "This sort of defect wasn't checked systematically, but donors' levels deeper than 0.1 eV were 0.4 eV from measured ones on average, and anion vacancies' 0.6 eV; formation energies were 0.5 eV off for Schottky and Frenkel pairs, nearly all in halides, and a like calculation of neutral oxygen vacancies was 0.8 eV off."}}, "run_times": {"this_property": ["Our DFT code, r²SCAN single point (22 atoms, 75 k-points): 7 s on 4 vCPUs (Intel Xeon).", "Our DFT code, HSE06 single point with band energies (22 atoms, 32 k-points, bands at 1 k-point): 15 s on 16 vCPUs (Intel Xeon).", "Our DFT code, r²SCAN single point with band energies (22 atoms, 108 k-points, bands at 4 k-points): 9 s on 4 vCPUs (Intel Xeon).", "Our DFT code, r²SCAN DFPT Γ-point phonons, permittivity and Born charges with their ground state (22 atoms, 75 k-points, further k-points of its own for the field's response): 27 s on 16 vCPUs (AMD EPYC).", "pydefect, finite-size charge corrections, 16 runs: 2 to 4 s each on 4 vCPUs, summing to 48 s.", "Its runs, timed or not, include those on the perfect crystal, and any on an element, but not those behind its hull of competing phases."]}}